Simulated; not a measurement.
{"formula": "NbCr2", "space_group": "P6_3/mmc", "property": "magnetic moments under pressure", "method": {"name": "r²SCAN, from cells of slightly less and more volume with the shape and atoms relaxed, at 0 K", "program": "dft", "known_error": "In our tests of r²SCAN on three strongly magnetic metals, the net moment's fall with pressure was within 12% of the measured one in two of them, but three times too small in YFe₂, and in 29 crystals whose d ln m/d ln V was 1 or more, another meta-GGA found no magnetic order in half, and typically differed by a factor of two in the rest."}, "notes": ["The remaining notes are on the crystal's structure and ground state.", "r²SCAN puts the magnetic metals Cr, Fe and Co too low in energy beside many of their compounds, so one that has been made can seem unstable, most of all where that element is among its competing phases."], "caution": "Some of these results are doubtful; see the notes after them.", "values": {"log_moment_slope_with_log_volume": null, "hydrostatic_bulk_modulus_GPa": 219}, "measured": ["Measured on NbCr2 (Fd-3m): bulk modulus 229.4 GPa (experiment quoted from Chu et al. 1995)."], "structure": {"cell": {"a": 4.876, "c": 8.056}, "sites": [["Nb", "4f", "1/3", "2/3", 0.0595], ["Cr", "2a", 0, 0, 0], ["Cr", "6h", 0.8302, 0.6604, 0.25]], "relaxed_in": "r²SCAN", "starting_structure": "a calculated one from the Materials Project"}, "ground_state": {"method": "r²SCAN", "program": "dft", "energy_above_hull_meV_per_atom": 168, "magnetic_order": "antiferromagnetic", "kind_of_order_is_decided_in_this_method": false}, "notes_on_the_results": {"notes": ["With 2% less and more volume (steps of 0.02 in ln V), and the shape and atoms relaxed, in the same magnetic order, the pressure changes by +4.56 and −4.21 GPa, which is a bulk modulus of 219 GPa. Each 1% of volume changes a by 0.26% and c by 0.48%.", "The moments are lost when squeezed, so no slope is given. From the squeezed cell to the stretched one, the integral of the spin density's size is 0.002, 0.199 and 0.278 μB per atom.", "Its elastic constants give a hydrostatic bulk modulus of 234 GPa instead, so the modulus and any slopes are rough.", "The remaining notes are on the crystal's structure and ground state.", "Another structure of this formula, a measured one (COD 1524739) in space group Fd-3m, lies 17 meV per atom below the crystal.", "The magnetic order is undecided, since the lowest states are too close to rank with confidence. DFT often gives a metal weak moments that the real one lacks, so this one's may not be real."]}, "run_times": {"this_property": ["r²SCAN relaxation in a fixed cell, 10 runs (24 atoms, 240 k-points, spin-polarised): from 2.3 min (3 steps) to 7.1 min (5 steps) on 16 vCPUs, summing to 43 min."]}}